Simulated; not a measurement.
{"formula": "NaOs2F11", "space_group": "I4/mcm", "property": "electric field gradients and quadrupole couplings", "method": {"name": "r²SCAN", "program": "dft", "known_error": "These runs use the DFT code's usual PAW data, as the ground state did."}, "notes": ["The gradients are for atoms at rest. Vzz is the tensor's principal value of largest size. A coupling is the size of eQVzz/h, for the isotope's tabulated quadrupole moment Q (Stone, IAEA, INDC(NDS)-0833, 2021). A site's number counts its element's sites in the structure's order.", "Spin–orbit coupling is left out, which can move the gradients at and beside Os. In our tests it moved some heavy elements' by next to nothing, and Bi's in Bi₂Se₃ by over half.", "We haven't compared a gradient at Os with measurement, so the known error doesn't cover it.", "The gradients are those of the magnetic state, whose order, uneven filling of the orbitals or slight distortion can give a site a gradient or an asymmetry that the structure's symmetry forbids. Where it makes a site's atoms differ, the largest is given. An NQR line leaves out the hyperfine field of that order, which would split it.", "The gradient at Os depends on how its open d shell is filled, which spin–orbit coupling, left out here, can change. In our tests on four salts of Fe with nearly degenerate d orbitals, the splittings were mostly 1.6 to 3 times too large.", "The remaining notes are on the crystal's structure and ground state.", "With spin–orbit coupling a gap in r²SCAN is usually too narrow, so it needn't be nearer the real one than the gap without.", "The magnetic orders were compared without spin–orbit coupling, which is strong on Os, and can change which is lowest.", "r²SCAN can choose the wrong magnetic order, or give one to a crystal that really has none."], "caution": "The crystal's structure or ground state is in some doubt; see the notes after the results.", "values": {"sites": {"Na": {"Vzz_1e21_V_per_m2": 0.33, "asymmetry": 0.01, "isotope": "23Na", "quadrupole_coupling_size_MHz": 0.827, "highest_NQR_line_MHz": 0.413}, "Os": {"Vzz_1e21_V_per_m2": 27.0, "asymmetry": 0.01, "Vzz_axis": "at right angles to c (towards a neighbouring F)", "isotope": "189Os", "quadrupole_coupling_size_MHz": 562, "highest_NQR_line_MHz": 281}, "F1": {"Vzz_1e21_V_per_m2": 19.2, "asymmetry": 0.08}, "F2": {"Vzz_1e21_V_per_m2": 18.0, "asymmetry": 0.0}, "F3": {"Vzz_1e21_V_per_m2": 14.1, "asymmetry": 0.11}}}, "structure": {"cell": {"a": 8.987, "c": 10.455}, "sites": [["Na", "4a", 0, 0, 0.25], ["Os", "8h", 0.159, 0.659, 0], ["F", "4d", 0, 0.5, 0], ["F", "8h", 0.3025, 0.8025, 0], ["F", "32m", 0.0556, 0.2351, 0.3727]], "relaxed_in": "r²SCAN", "starting_structure": "a calculated one from the Alexandria database"}, "ground_state": {"method": "r²SCAN", "program": "dft", "energy_above_hull_meV_per_atom": 23, "magnetic_order": "antiferromagnetic"}, "notes_on_the_results": {"notes": ["Among the atoms of Os, Vzz lies along 2 different directions.", "By Löwdin's projections in the DFT code, Os's d orbitals hold 5.35 electrons, and dxy + dx²−y² − (dxz + dyz)/2 − dz² is +0.04, with z along the axis of Vzz. These counts move charge from anions to cations, so they compare only between sites with like neighbours, and to about 0.03 electron. A positive imbalance makes Vzz more positive, but uneven p orbitals, which aren't counted, often outweigh it.", "The remaining notes are on the crystal's structure and ground state.", "Without a U, the gap in r²SCAN of a compound with moments on an open d shell can be several times too narrow."]}, "run_times": {"this_property": ["r²SCAN single point with electric field gradients (28 atoms, 108 k-points, spin-polarised): 3.9 min on 4 vCPUs (Intel Xeon).", "r²SCAN single point (28 atoms, 108 k-points, spin-polarised): 1.7 min on 16 vCPUs (Intel Xeon).", "Together these used 43 vCPU-minutes."]}}